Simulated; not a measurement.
{"material": "amorphous B₄₃H₂₄N₂₂C₁₁ at 2.698 g/cm³", "family": "covalent amorphous films", "design": {"base": "B", "second": "H", "second_percent": 24, "third": "C", "third_percent": 11, "fourth": "N", "fourth_percent": 22, "packing": 98}, "nominal_atomic_percent": {"B": 43.0, "C": 11.0, "H": 24.0, "N": 22.0}, "method": "One cell of this glass, which learned potentials quenched from the melt and DFT then relaxed. One cell's values scatter about the glass's. Springs hindered gas molecules from forming while it was hot, and where there is Si they also hinder any O from bonding to C or H. The density is an input. So fast a quench leaves far more dangling bonds than a real film has, and the composition may really crystallise or unmix. VASP then calculated the cells in r²SCAN+rVV10 at one k-point, without spin. A cell counts as relaxed if no force is over 0.15 eV/Å. A learned potential proposes how the ions follow a strain or a field, and directions in which it slides are pinned. That can leave one cell's modulus a fifth too high. The moduli are Voigt's averages, an upper bound. Neighbours are counted within 0.4 Å of the sum of their covalent radii but not across four-membered rings, and their means are over the atoms other than hydrogen. The mean bond length averages each kind of bond's median, and leaves out bonds to hydrogen. The formation energy is from the elements' crystals and molecules, whose runs had their own cutoff and k-meshes, with no correction. The electrons' responses are plain r²SCAN's. The spectrum is of independent electrons on a finer mesh, with the empty bands raised by HSE06's shift. The index is at 633 nm, from ε∞ in a finite field, with that spectrum's dispersion. A defect's absorption can pull a cell's index below √ε∞.", "check_against_measurements": {"summary": "Against measurements on deposited films, at their measured densities, this method's mean error, and its root-mean-square error in a change, were: Young's modulus 15% high and 31% (9 cases, and 4 with no value); index 31% high and 76% (10 cases, and 7 with no value); dielectric constant κ 4% low and 23% (13 cases, and 1 with no value). Over amorphous materials of all sorts, they were 1% high and 2% for 50 bond lengths, and 1% high and 13% for 53 coordination numbers. The index did no better than predicting no change. No formation energy or thermal conductivity was compared.", "properties": {"Young's modulus": {"bar": "missed, with an error in a change of 31%, against a bar of 22% and 143% for predicting no change", "least_change_taken_as_resolved": "37%"}, "dielectric constant κ": {"bar": "missed, with an error in a change of 23%, against a bar of 15% and 40% for predicting no change", "least_change_taken_as_resolved": "27%"}, "mean bond length": {"bar": "missed, with an error in a change of 2.7% among films, against a bar of 2% and 22% for predicting no change", "least_change_taken_as_resolved": "4%"}, "mean coordination number": {"bar": "missed, with an error in a change of 13% (15% among films), against a bar of 10% and 69% for predicting no change", "least_change_taken_as_resolved": "17%"}}, "failed": {"refractive index": "an error in a change of 76%, against a bar of 3.5% and 18% for predicting no change"}}, "atoms_in_the_cell": {"B": 52, "C": 13, "H": 29, "N": 27}, "density_g_per_cm3": 2.698, "youngs_modulus_gpa": 397.756, "mean_coordination": 4.141, "mean_bond_length_angstrom": 1.59, "formation_energy_ev_per_atom": -0.234, "pressure_gpa": 25.43, "static_dielectric_constant": 9.146, "refractive_index": 2.645, "bulk_modulus_gpa": 275.37, "shear_modulus_gpa": 157.933, "electronic_dielectric_constant": 5.965, "hse06_gap_between_levels_at_gamma_ev": 2.252, "failures": [], "structure_from_the_learned_potential": {"cubic_cell_side_angstrom": 8.849, "positions_angstrom": {"B": [[7.77, 6.805, 8.613], [5.709, 6.871, 7.29], [2.439, 7.06, 4.319], [0.327, 0.501, 3.328], [1.379, 3.348, 1.215], [4.585, 1.949, 1.392], [5.965, 3.821, 7.576], [3.255, 3.181, 5.027], [7.92, 2.304, 3.89], [4.268, 8.731, 7.671], [6.47, 1.545, 0.164], [3.658, 8.27, 3.778], [8.756, 7.387, 1.138], [3.464, 3.782, 8.768], [1.254, 2.752, 7.784], [7.817, 4.484, 4.875], [3.594, 8.266, 1.22], [5.741, 4.324, 1.183], [0.538, 6.598, 7.845], [8.408, 3.236, 6.181], [6.169, 1.228, 1.813], [4.744, 6.422, 8.676], [3.545, 3.926, 2.368], [4.166, 3.698, 3.935], [8.464, 0.07, 7.686], [5.685, 4.46, 3.702], [0.598, 0.098, 1.021], [5.022, 6.555, 4.969], [2.657, 5.815, 0.883], [4.18, 4.305, 7.238], [4.339, 1.805, 4.037], [0.36, 4.936, 5.866], [4.581, 6.285, 2.425], [6.404, 5.921, 8.689], [0.083, 6.713, 3.972], [1.27, 7.603, 0.118], [2.734, 5.509, 6.87], [3.463, 7.653, 5.552], [7.595, 8.479, 0.979], [3.838, 4.65, 5.573], [2.467, 5.739, 3.382], [6.456, 2.475, 2.942], [6.474, 2.47, 4.891], [2.452, 1.38, 2.364], [8.267, 0.564, 5.485], [7.929, 3.96, 2.394], [1.994, 1.092, 4.675], [5.735, 4.637, 6.179], [5.781, 0.01, 5.513], [7.547, 7.066, 5.87], [1.991, 0.569, 7.317], [8.056, 3.739, 8.696]], "C": [[5.318, 1.505, 5.244], [1.052, 7.605, 4.782], [1.186, 5.392, 7.114], [8.505, 3.724, 3.711], [3.549, 5.428, 8.295], [8.234, 5.921, 5.055], [3.303, 6.119, 5.494], [2.113, 2.347, 5.516], [0.819, 0.218, 4.801], [8.703, 3.484, 1.184], [8.733, 6.454, 2.405], [5.495, 5.898, 1.162], [5.45, 5.965, 3.649]], "H": [[1.191, 4.738, 7.957], [6.281, 8.796, 7.587], [4.121, 1.049, 7.863], [0.704, 3.799, 3.822], [1.677, 4.935, 3.637], [3.724, 3.174, 7.48], [7.751, 5.976, 2.382], [1.23, 4.588, 5.159], [6.406, 6.468, 3.501], [6.583, 1.924, 6.997], [6.318, 6.489, 1.549], [2.898, 1.294, 0.375], [5.11, 1.915, 7.585], [2.549, 7.494, 7.321], [0.533, 5.606, 2.203], [1.575, 5.302, 0.85], [8.205, 1.34, 3.211], [8.594, 0.818, 6.783], [6.888, 8.466, 2.969], [8.441, 2.408, 1.297], [8.386, 8.502, 3.174], [1.254, 3.013, 5.35], [4.705, 1.848, 6.068], [5.199, 8.167, 2.425], [8.484, 5.764, 8.611], [0.986, 7.262, 5.798], [1.989, 7.361, 1.963], [5.406, 8.255, 0.421], [1.783, 3.179, 3.227]], "N": [[6.455, 3.912, 2.424], [2.96, 8.331, 6.868], [5.557, 8.366, 7.006], [6.38, 3.975, 4.993], [6.669, 4.398, 8.682], [3.109, 0.894, 3.731], [2.422, 7.337, 1.03], [7.424, 0.54, 8.697], [8.685, 3.03, 7.615], [5.935, 6.161, 6.114], [2.254, 3.003, 2.351], [4.708, 8.032, 4.871], [1.964, 1.889, 6.873], [5.145, 1.816, 2.734], [3.39, 1.006, 1.216], [7.205, 8.427, 5.265], [4.487, 7.951, 0.097], [3.314, 5.413, 2.227], [8.254, 7.444, 7.295], [7.905, 2.055, 5.4], [1.062, 0.198, 8.409], [2.085, 3.189, 0.002], [4.232, 7.802, 2.468], [1.152, 0.726, 2.153], [6.047, 2.304, 7.781], [6.639, 8.713, 2.015], [4.406, 3.438, 1.054]]}}, "structure_relaxed_by_dft": {"cubic_cell_side_angstrom": 8.849, "positions_angstrom": {"B": [[7.783, 6.827, 8.633], [5.765, 6.879, 7.302], [2.422, 7.068, 4.327], [0.308, 0.496, 3.331], [1.388, 3.367, 1.192], [4.563, 1.939, 1.4], [6.063, 3.775, 7.558], [3.348, 3.078, 4.993], [7.927, 2.306, 3.885], [4.266, 8.725, 7.671], [6.523, 1.569, 0.209], [3.65, 8.244, 3.772], [8.749, 7.394, 1.172], [3.474, 3.79, 8.742], [1.264, 2.753, 7.786], [7.809, 4.474, 4.866], [3.581, 8.26, 1.213], [5.726, 4.316, 1.192], [0.548, 6.615, 7.826], [8.405, 3.234, 6.179], [6.179, 1.205, 1.828], [4.759, 6.427, 8.709], [3.515, 3.91, 2.359], [4.157, 3.726, 3.897], [8.44, 0.074, 7.692], [5.689, 4.474, 3.714], [0.573, 0.088, 1.037], [5.02, 6.558, 4.986], [2.651, 5.817, 0.864], [4.104, 4.322, 7.128], [4.346, 1.746, 4.034], [0.388, 4.947, 5.847], [4.565, 6.293, 2.427], [6.416, 5.917, 8.727], [0.06, 6.713, 3.994], [1.237, 7.598, 0.132], [2.701, 5.561, 6.869], [3.445, 7.666, 5.552], [7.583, 8.462, 0.992], [3.693, 4.65, 5.495], [2.428, 5.765, 3.356], [6.46, 2.495, 2.883], [6.47, 2.467, 4.912], [2.437, 1.362, 2.354], [8.246, 0.554, 5.464], [7.948, 4.037, 2.383], [1.997, 1.082, 4.668], [5.849, 4.623, 6.221], [5.779, 8.844, 5.534], [7.559, 7.057, 5.867], [1.968, 0.563, 7.304], [8.068, 3.763, 8.682]], "C": [[5.314, 1.499, 5.252], [1.025, 7.603, 4.789], [1.173, 5.414, 7.103], [8.506, 3.714, 3.693], [3.576, 5.437, 8.259], [8.215, 5.901, 5.055], [3.281, 6.118, 5.476], [2.148, 2.326, 5.524], [0.806, 0.233, 4.816], [8.72, 3.551, 1.168], [8.734, 6.452, 2.431], [5.472, 5.89, 1.171], [5.446, 5.974, 3.66]], "H": [[1.185, 4.737, 7.936], [6.263, 8.809, 7.626], [4.13, 1.047, 7.878], [0.705, 3.811, 3.816], [1.627, 4.965, 3.593], [3.799, 3.158, 7.501], [7.777, 5.902, 2.386], [1.246, 4.573, 5.128], [6.395, 6.503, 3.511], [6.64, 1.873, 7.04], [6.29, 6.487, 1.584], [2.874, 1.309, 0.384], [5.156, 1.863, 7.627], [2.551, 7.514, 7.369], [0.617, 5.672, 2.215], [1.582, 5.288, 0.796], [8.136, 1.328, 3.194], [8.524, 0.861, 6.814], [6.878, 8.443, 2.975], [8.468, 2.475, 1.315], [8.367, 8.516, 3.195], [1.35, 3.057, 5.321], [4.726, 1.862, 6.097], [5.187, 8.175, 2.403], [8.493, 5.784, 8.639], [0.956, 7.3, 5.825], [2.009, 7.363, 1.968], [5.395, 8.281, 0.434], [1.735, 3.164, 3.191]], "N": [[6.459, 3.939, 2.433], [2.955, 8.333, 6.887], [5.559, 8.366, 7.016], [6.37, 3.967, 4.997], [6.657, 4.383, 8.708], [3.107, 0.87, 3.718], [2.406, 7.33, 1.017], [7.396, 0.518, 8.712], [8.699, 3.072, 7.599], [5.937, 6.143, 6.144], [2.237, 2.984, 2.332], [4.7, 8.033, 4.877], [1.963, 1.88, 6.875], [5.137, 1.834, 2.736], [3.374, 0.999, 1.215], [7.2, 8.413, 5.243], [4.488, 7.953, 0.094], [3.286, 5.416, 2.206], [8.231, 7.454, 7.296], [7.894, 2.052, 5.406], [1.027, 0.2, 8.398], [2.105, 3.212, 8.83], [4.219, 7.801, 2.46], [1.143, 0.711, 2.164], [6.083, 2.282, 7.792], [6.603, 8.666, 2.015], [4.399, 3.432, 1.036]]}}, "run_times": ["melt and quenches on learned NEPs in LAMMPS, and an anneal on PET-MAD-S 1.6, 6 runs (119 to 122 atoms): 7,815 to 8,242 s each on 4 vCPUs (AMD EPYC).", "r²SCAN+rVV10 relaxation in VASP, 6 runs (119 to 122 atoms): 358 to 730 s each on 16 vCPUs (AMD EPYC, Intel Xeon).", "r²SCAN response to a field in VASP, 4 runs (119 to 122 atoms): 310 to 690 s each on 16 vCPUs (AMD EPYC, Intel Xeon).", "r²SCAN+rVV10 force constants in VASP, 4 runs (119 to 122 atoms): 555 to 784 s each on 16 vCPUs (AMD EPYC).", "r²SCAN+rVV10 elastic constants in VASP, 6 runs (119 to 122 atoms): 847 to 1,227 s each on 16 vCPUs (AMD EPYC, Intel Xeon).", "HSE06 levels in VASP, 4 runs (119 to 122 atoms): 58 to 118 s each on 16 vCPUs (AMD EPYC, Intel Xeon).", "r²SCAN optical spectrum in VASP, 4 runs (119 to 122 atoms): 278 to 333 s each on 16 vCPUs (AMD EPYC, Intel Xeon)."]}